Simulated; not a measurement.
{"formula": "Er", "space_group": "P6_3/mmc", "property": "orbital make-up of the electronic states", "method": {"name": "r²SCAN, with Löwdin's projections of the states", "program": "our DFT code", "known_error": "In our tests on 61 crystals, our DFT code and VASP agreed within 0.05 eV on a centre and 1 point on a share nine times in ten, but another choice of orbitals often changes a share by 10 to 60% of itself, and typically moves a centre by 0.1 eV, or by 0.3 for an early metal's d and 0.7 for a metal's p."}, "notes": ["Our DFT code projects the states on free atoms' orbitals, made orthogonal by Löwdin's method, and our own script averages over energy, so counts and shares are approximate.", "A shell's centre is the mean energy of the middle 80% of its filled states, over all its element's atoms, and its marks are the means around their 10% and 90% points. Its count includes its share of the bonds, so a formally empty shell has one too.", "Energies are from the Fermi level, and states are counted down to −17 eV. A shell may have gaps between its marks, so its centre is a mean and needn't be a level. Weight in a distant band can pull a mark far out, and the centre too.", "Densities of states are of both spins, and are converged to about 5%, except beside narrow peaks and in dips. Those at the Fermi level are averaged over about 0.1 eV, so beside a steep edge they take in its tail.", "The rest of the states lies in shells that aren't named, such as most elements' outer s, or in no orbital, as between the atoms. Most metals' empty p shells aren't projected on, so their neighbours' counts and shares take in part of that weight.", "The d shell of Er is wide enough to take in part of the neighbours' states, so its weight in the filled states and at the Fermi level can be too high.", "The remaining notes are on the crystal's structure and ground state.", "Er is calculated as trivalent, with its 4f electrons held in the core, so their moment and levels are left out. Its PAW file is pslibrary's, regenerated with an added f projector that was set by agreement with VASP.", "r²SCAN can give a metal moments that are too large, or that the real one lacks, and can choose the wrong order."], "values": {"filled_shells": {"Er 5d": {"electrons_per_atom": 2.0, "centre_eV": -1.08, "lower_mark_eV": -2.4, "upper_mark_eV": -0.2}}, "states_at_the_fermi_level_per_eV_per_atom": 0.85, "mean_states_per_eV_per_atom_in_ranges_from_the_fermi_level": {"−1.5 to 0 eV": 1.08, "−0.3 to 0 eV": 0.92, "0 to 0.3 eV": 0.9, "0 to 1.5 eV": 1.27}, "shares_at_the_fermi_level_percent": {"Er 5d": 89, "the rest": 11}, "states_at_the_fermi_level_per_eV_per_atom_of_its_element": {"Er 5d": 0.76}}, "structure": {"cell": {"a": 3.553, "c": 5.693}, "sites": [["Er", "2c", "1/3", "2/3", 0.25]], "relaxed_in": "r²SCAN", "starting_structure": "a measured one from the Crystallography Open Database"}, "ground_state": {"method": "r²SCAN", "program": "our DFT code", "energy_above_hull_meV_per_atom": 0, "magnetic_order_without_4f_moments": "ferromagnetic"}, "notes_on_the_results": {"notes": ["Within 1.5 eV of the Fermi level the density of states, per eV and atom and averaged over about 0.1 eV, is highest (1.85) at the upper end of that range. Within 1.5 eV of the Fermi level it is lowest (0.82) at −1.25 eV."]}, "run_times": {"this_property": ["Our DFT code, r²SCAN single point with density of states (2 atoms, 864 k-points, 5,292-point k-mesh for the density of states, spin-polarised): 17 s on 4 vCPUs (AMD EPYC)."]}}